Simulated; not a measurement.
{"formula": "Y8CuGa2", "space_group": "C2/m", "property": "plasma frequency and Fermi velocity", "method": {"name": "r²SCAN", "program": "The DFT code and BoltzTraP2 26.3.1", "known_error": "In our tests on 28 metals, its plasma frequencies missed the measured ones by 13% in the median and were mostly too high, most of all in the magnets Fe and FeSn, at 1.7 and 2.6 times the measured."}, "notes": ["BoltzTraP2 interpolated the bands from 763 irreducible k-points. The sums over the Fermi surface are at 300 K, without spin–orbit coupling. The plasma frequency is Drude's, unscreened. All electrons are taken to have one mean free path λ, which isn't calculated. Correlations that make electrons heavier are left out.", "These are the figures of the magnetic order that is given, and can change much with that order."], "structure": {"cell": {"a": 18.535, "b": 4.935, "c": 6.689, "beta": 103.63}, "sites": [["Y", "4i", 0.091, 0, 0.4584], ["Y", "4i", 0.1574, 0, 0.9774], ["Y", "4i", 0.2914, 0, 0.6802], ["Y", "4i", 0.4743, 0, 0.215], ["Cu", "2a", 0, 0, 0], ["Ga", "4i", 0.3142, 0, 0.2541]], "relaxed_in": "r²SCAN", "starting_structure": "a calculated one from the Alexandria database"}, "values": {"plasma_frequency_eV": 1.25, "rms_fermi_velocity_1e5_m_per_s": 1.6, "resistivity_times_mean_free_path_1e-16_ohm_m2": 56.6, "lowest_plasma_frequency_eV": 1.19, "highest_plasma_frequency_eV": 1.33, "resistivity_times_mean_free_path_along_best_axis_1e-16_ohm_m2": 51.8, "resistivity_times_mean_free_path_along_worst_axis_1e-16_ohm_m2": 65.0}, "ground_state": {"method": "r²SCAN", "program": "dft", "energy_above_hull_meV_per_atom": 74, "magnetic_order": "antiferromagnetic"}, "notes_on_the_results": {"notes": ["The plasma frequency is 1.33 eV at 20° from [101], 1.21 along b and 1.19 at 27° from c, with a root mean square of 1.25. On their own k-mesh, these sums have 0.63 states per eV and atom at the Fermi level.", "The resistivity times λ is 51.8 × 10⁻¹⁶ Ω m² at 27° from [101], 54.6 along b and 65.0 at 24° from [10−1], with a harmonic mean of 56.6.", "The remaining notes are on the crystal's structure and ground state.", "Each spin is spread over several atoms or lies between them. The spin density's absolute value adds up to 2.56 μB per formula unit, and the moments within atomic spheres, without their signs, to 0.96. The state that counts as parallel spins has a net moment of 1.47 μB per formula unit. DFT often gives a metal weak moments that the real one lacks, so this one's may not be real."]}, "run_times": {"this_property": ["r²SCAN single point with band energies, 8 runs (22 atoms, 160 k-points, spin-polarised): from 2.0 min (bands at 44 k-points) to 7.5 min (bands at 320 k-points) on 16 vCPUs (Intel Xeon), summing to 43 min.", "BoltzTraP2, band interpolation and Boltzmann transport, 4 runs (22 atoms): from 4 s (26 bands, 44 irreducible k-points) to 12 s (28 bands, 763 irreducible k-points) on 4 vCPUs (AMD EPYC), summing to 30 s.", "Together these used 12 vCPU-hours."]}}